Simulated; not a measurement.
{"formula": "MgFe4(PO4)4", "space_group": "P-1", "property": "band gap and magnetic moments under pressure", "method": {"name": "r²SCAN+U (U = 2.5 eV on Fe), from cells of slightly less and more volume with the shape and atoms relaxed, at 0 K", "program": "dft", "known_error": "In our tests of r²SCAN on nine mostly stiff crystals without moments, the gap's dE/d ln V was on average 1.0 eV from the measured one and its dE/dP 7 meV per GPa, though a soft crystal's error per GPa can be many times that, and those tests say nothing of a magnet's slopes."}, "notes": ["The remaining notes are on the crystal's structure and ground state.", "In our tests on oxides, the gap in r²SCAN with a U missed measured ones by 0.5 eV on average, and was about as often too wide as too narrow.", "r²SCAN+U can choose the wrong magnetic order, or give one to a crystal that really has none."], "caution": "Some of these results are doubtful; see the notes after them.", "values": {"gap_slope_with_pressure_meV_per_GPa": 22.0, "gap_slope_with_log_volume_eV": -0.75, "least_direct_gap_slope_with_log_volume_eV": -0.7, "log_moment_slope_with_log_volume": 0.01, "hydrostatic_bulk_modulus_GPa": 33.9}, "structure": {"cell": {"a": 5.285, "b": 7.74, "c": 8.659, "alpha": 85.93, "beta": 86.26, "gamma": 73.47}, "sites": [["Mg", "1a", 0, 0, 0], ["Fe", "2i", 0.0452, 0.2072, 0.4769], ["Fe", "2i", 0.4321, 0.3118, 0.9763], ["P", "2i", 0.1055, 0.695, 0.1832], ["P", "2i", 0.3622, 0.8115, 0.6885], ["O", "2i", -0.0095, 0.3475, 0.6522], ["O", "2i", 0.127, 0.2375, 0.9278], ["O", "2i", 0.1889, 0.969, 0.5851], ["O", "2i", 0.2341, 0.8516, 0.1713], ["O", "2i", 0.2448, 0.6592, 0.6512], ["O", "2i", 0.3145, 0.5329, 0.1169], ["O", "2i", 0.3172, 0.8531, 0.86], ["O", "2i", 0.3456, 0.2246, 0.3574]], "relaxed_in": "r²SCAN+U (U = 2.5 eV on Fe)", "starting_structure": "a calculated one from the Alexandria database"}, "ground_state": {"method": "r²SCAN+U", "program": "dft", "energy_above_hull_meV_per_atom": 85, "band_gap_eV": 1.22, "magnetic_order": "antiferromagnetic"}, "notes_on_the_results": {"notes": ["With 2% less and more volume (steps of 0.02 in ln V), and the shape and atoms relaxed, in the same magnetic order, the pressure changes by +0.74 and −0.62 GPa, which is a bulk modulus of 33.9 GPa. Each 1% of volume changes a by −0.03%, b by 0.79% and c by 0.24%, and the angles too.", "The r²SCAN+U gap changes by +12 meV when squeezed and by −18 meV when stretched, so dE/d ln V is −0.75 eV and dE/dP is 22.0 meV per GPa.", "The least direct gap changes by +11 meV when squeezed and by −17 meV when stretched, so its dE/d ln V is −0.70 eV and its dE/dP is 20.5 meV per GPa.", "The integral of the spin density's size, which is 0.71 μB per atom, changes by −0.03% when squeezed and by +0.03% when stretched, so d ln m/d ln V is 0.01.", "A slope of under 1 eV in the volume is within the method's error, so even its sign is unsure."]}, "run_times": {"this_property": ["r²SCAN+U relaxation in a fixed cell, 11 runs (50 atoms, 72 k-points, spin-polarised): from 2.1 min (7 steps) to 6.9 min (8 steps) on 16 vCPUs, summing to 46 min.", "r²SCAN+U single point with band energies, 3 runs (50 atoms, 72 k-points, bands at 65 k-points, spin-polarised): 66 to 99 s each on 16 vCPUs (AMD EPYC), summing to 4.0 min.", "Together these used 13 vCPU-hours."]}}